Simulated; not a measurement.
{"series": "The resistance of grain boundaries in Cu (fcc): the misorientation of the (114) twin, on other planes through [1-10]", "what_changes": "the plane's inclination to (114). A member keeps its usual name, which may be another description of the same boundary.", "about": "These values are gathered from the members' own records, and the series may have further members that aren't given here. A pair of members is compared in the methods that have both. The methods disagree on it if two put it in opposite orders, each by more than any stated margin, and it's otherwise too close to tell if one is within that margin. Signs are counted likewise. A percentage is null where the mean size is within the margin. Agreement between methods doesn't show that they're right.", "quantities": [{"quantity": "the specific resistance at 300 K, in fΩ m²", "methods_and_checks": ["Landauer transmission from plane-wave DFT, in r²SCAN, PBEsol and LAK (the meta-GGA of Lebeda, Aschebrock and Kümmel), across one flat, ordered boundary that r²SCAN relaxed from potentials' proposals. The resistance leaves out the perfect crystals' ballistic one. This method missed its lab check. As a share of what measured polycrystals show for each boundary crossed, which is itself uncertain by up to twofold, the median resistance of clean coincidence boundaries was about 90% in Al, 20% in Cu and 20% in Ni. Against less certain measurements it was about 50% in Au and 80% in Mo. Aluminium's coherent twin resisted 9 times as much as in its one measurement, in each of two programs. Earlier studies by this method missed too, as real boundaries in bulk metals resisted more than the calculated ones."], "members": [{"member": "Σ9 (114)[1-10] symmetric tilt boundary, at 0°", "note": "Few or none of the search's random starts led straight to this form, so a lower one may well exist.", "r²SCAN": 0.118, "PBEsol": 0.118, "LAK": 0.122}, {"member": "Σ9 (5 5 11)/(1 1 13)[1-10] asymmetric tilt boundary, at 13.3°", "note": "The bicrystal in which it was searched was distorted even in its grains' middles, so thicker grains may have another form.", "r²SCAN": 0.124, "PBEsol": 0.124, "LAK": 0.128}, {"member": "Σ9 (111)/(-1-15)[1-10] asymmetric tilt boundary, at 35.3°", "note": "A lower candidate was set aside, since its grains had distorted to their middles or its relaxation hadn't ended.", "r²SCAN": 0.143, "PBEsol": 0.144, "LAK": 0.146}, {"member": "Σ9 (552)/(-1-12)[1-10] asymmetric tilt boundary, at 54.7°", "note": "The bicrystal in which it was searched was distorted even in its grains' middles, so thicker grains may have another form. An atom moved by 0.5 Å in the last relaxation, so this form differs from the bicrystal's.", "r²SCAN": 0.186, "PBEsol": 0.183, "LAK": 0.192}, {"member": "Σ9 (771)/(-5-57)[1-10] asymmetric tilt boundary, at 64.8°", "note": "A lower candidate was set aside, since its grains had distorted to their middles or its relaxation hadn't ended. The bicrystal in which it was searched was distorted even in its grains' middles, so thicker grains may have another form.", "r²SCAN": 0.21, "PBEsol": 0.207, "LAK": 0.217}, {"member": "Σ9 (11 11 -1)/(-1-11)[1-10] asymmetric tilt boundary, at 74.2°", "r²SCAN": 0.234, "PBEsol": 0.233, "LAK": 0.24}, {"member": "Σ9 (221)[1-10] symmetric tilt boundary, at 90°", "r²SCAN": 0.248, "PBEsol": 0.245, "LAK": 0.253}], "agreement": {"margin": 0.005, "all methods": {"on_each_member's_sign": {"agree": 7, "disagree": 0}, "on_each_pair's_order": {"agree": 21, "disagree": 0}}, "PBEsol against r²SCAN": {"on_each_member's_sign": {"agree": 7, "disagree": 0}, "on_each_pair's_order": {"agree": 21, "disagree": 0}, "mean_difference": -0.00129, "mean_absolute_difference_as_percent_of_the_mean_size": 0.9, "mean_absolute_difference_in_changes_between_members_as_percent_of_their_mean_size": 3.1}, "LAK against r²SCAN": {"on_each_member's_sign": {"agree": 7, "disagree": 0}, "on_each_pair's_order": {"agree": 21, "disagree": 0}, "mean_difference": 0.005, "mean_absolute_difference_as_percent_of_the_mean_size": 2.8, "mean_absolute_difference_in_changes_between_members_as_percent_of_their_mean_size": 2.7}}}]}